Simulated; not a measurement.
{"material": "amorphous SiO₂/largely crystalline HfO₂ with an oxide layer of 75% P and 25% Dy", "family": "dipole layers between amorphous silica and largely crystalline hafnia", "design": {"dopant": "Dy", "codopant": "P", "share": 75}, "added_cations_1e14_per_cm2": {"Dy": 1.81, "P": 5.44}, "method": "Learned potentials made this structure. NEP89 quenched the two films, and PET-MAD relaxed them, and then, with every mass set to 25 u, melted the middle of the stack at 5000 K, held it at 3200 K for 4.5 ps, cooled it to 1400 K in 9 ps and then to 100 K, and relaxed it. r²SCAN in our DFT code at 500 eV (PAW, Γ point, dipole correction) then relaxed it for up to 12 steps, towards 0.12 eV/Å. Atoms tagged 0 stayed where the potentials put them, and those tagged 2 moved as one body. The undoped stacks' and crystalline oxides' values were calculated beforehand in our DFT code, with the same PAW files. A threshold shift is the vacuum step of a blank, which is the same stack with a layer of HfO₂, less this stack's. The learned potential is poor for open 4f shells, so it melted Y in place of Dy, and only the DFT relaxation tells the two apart. There Dy is trivalent, with its 4f electrons held in the core, so their levels are left out of the gap. In trials with P alone, no chain of bonds joined the silica to the hafnia in 3 of 16 cells. The shift of such a cell is that of two separate faces with the oxide between them, and not of a bonded gate stack.", "check_against_measurements": "This method missed its check: for six elements, differences between mean shifts were 0.32 V off, where 0.25 was allowed and predicting no change gives 0.44. That supports a large change's direction, and not its size. The other quantities are unchecked. Measured with Dy alone, in other stacks: about −0.25 V from a 1 nm cap, of which an unknown share reached the interface (Van Elshocht et al., Journal of Vacuum Science and Technology B 27, 209, 2009). No measured shift was compared for P.", "limits": "There is no silicon channel, gate metal or fixed charge, and the layer was put at the interface by hand. The potentials have no explicit long-range electrostatics. PET-MAD's energies favour large dipoles more than r²SCAN's do, so it probably exaggerates differences between layers. The slab's free faces can set its gap. The melt's height is fixed by an assumed volume for each oxide, which the added thickness mostly repeats.", "note": "This is one small glass. Its step scatters from glass to glass by 0.6 to 1.2 V, depending on the layer, so only the mean of many is a prediction. A state's shares are as our DFT code divides it among the atoms, and another division would give other shares.", "caution": "Some of these results are doubtful; see the notes after them.", "zero_of_the_shifts": "The blank only adds HfO₂ to HfO₂, which should shift nothing, yet its vacuum step lies 0.26 ± 0.05 V from that of the stack with no layer, for an unknown cause. So the zero of these shifts is unsure by about that much, and those from the blank were mostly more negative than the measured ones.", "threshold_shift_of_all_cells_V": {"mean": -0.463, "standard_error": 0.103, "cells": 126, "mean_from_the_stack_with_no_layer": -0.189}, "r2SCAN": {"vacuum_step_hafnia_less_silica_eV": -2.365, "slab_gap_eV": 3.775, "highest_filled_state_shares": {"Si": 0.03, "O": 0.95, "Hf": 0.0, "P": 0.0, "Dy": 0.01}, "lowest_empty_state_shares": {"Si": 0.0, "O": 0.4, "Hf": 0.6, "P": 0.0, "Dy": 0.0}, "threshold_shift_V": 0.273, "largest_force_left_eV_per_angstrom": 0.116, "dopants": {"Dy": {"effective_coordination_number": 4.69, "oxygen_bond_angstrom": 2.253, "share_of_its_oxygens_on_Si": 0.09, "share_of_its_oxygens_on_Hf": 0.27}, "P": {"effective_coordination_number": 3.91, "oxygen_bond_angstrom": 1.54, "share_of_its_oxygens_on_Si": 0.0, "share_of_its_oxygens_on_Hf": 0.59}}, "Si_O_Si_bridges": 47, "oxygens_on_one_Si": 2, "O_O_bonds": 0}, "structure_from_the_learned_potentials": {"cell_angstrom": [10.5, 10.5, 30.0], "elements": "Si O Si Si Si O O O O Si O O Si O O O O O Si O O Si O O Si Si O Si O Si O O O O Si O O Si O Si O O O Si Si O Si Si Si O Si O O O Si O O O O O O O O Si O O O O O Si O O O Hf Hf Hf Hf Hf Hf O Hf O Hf O O O O O Hf Hf O O O O Hf O O O Hf O O O O O Hf O O O O Hf Hf Hf Hf O O O O O O O O Hf O Hf O O O Hf O O O O Hf O O O O Hf O Hf O O Hf O P O O O O P O Dy O P O Dy O O O O O P O O O P O O O P", "tags": "11110110001110111110001100100110001001000111100100111100011001000011011112122121111121212221122221111212121121221211221111211221112211222222122211111111111111111111111111", "positions_angstrom": [[9.218, 8.445, 11.674], [9.073, 10.023, 11.941], [6.462, 7.626, 11.741], [2.294, 7.283, 9.407], [8.864, 7.868, 6.29], [10.293, 1.87, 11.672], [1.314, 6.24, 10.247], [5.533, 2.681, 6.627], [7.373, 4.471, 5.987], [2.384, 2.802, 8.842], [3.491, 9.732, 13.151], [9.233, 3.822, 10.263], [5.052, 4.851, 11.68], [10.433, 10.126, 8.518], [4.458, 10.14, 10.528], [8.726, 1.075, 9.749], [9.194, 8.164, 10.078], [3.285, 1.748, 9.645], [7.956, 7.44, 9.324], [9.747, 3.645, 5.338], [7.304, 3.575, 8.431], [9.928, 2.061, 5.718], [5.655, 6.28, 12.177], [0.138, 7.932, 12.22], [4.35, 5.27, 8.747], [6.373, 3.944, 7.137], [2.451, 8.212, 10.778], [0.784, 9.171, 7.506], [3.167, 4.187, 8.628], [2.095, 4.712, 12.751], [0.806, 4.248, 11.902], [6.188, 0.344, 5.608], [8.029, 0.079, 7.454], [1.421, 7.861, 8.191], [0.107, 3.252, 10.884], [2.064, 2.247, 7.379], [4.922, 0.519, 7.961], [6.18, 2.066, 11.723], [10.311, 8.581, 6.369], [8.949, 4.845, 6.12], [3.718, 6.763, 8.826], [1.988, 6.344, 12.865], [7.996, 7.59, 12.32], [8.536, 4.482, 8.984], [4.649, 0.894, 9.528], [1.906, 10.106, 6.822], [2.13, 1.106, 6.246], [8.965, 1.012, 11.354], [5.07, 1.144, 6.461], [5.334, 5.141, 7.478], [4.675, 10.068, 12.16], [5.803, 8.925, 12.392], [5.26, 1.052, 12.589], [7.958, 5.858, 9.55], [7.746, 10.481, 5.848], [3.649, 1.097, 5.662], [9.071, 6.394, 5.614], [5.186, 4.924, 10.073], [5.962, 3.605, 12.208], [9.815, 1.931, 7.347], [0.899, 1.515, 5.247], [1.134, 10.411, 14.243], [9.45, 4.824, 7.677], [9.256, 0.728, 8.286], [8.181, 7.773, 7.775], [7.981, 8.925, 5.408], [3.502, 4.47, 11.989], [7.719, 1.747, 12.046], [8.751, 1.072, 5.131], [1.43, 7.202, 11.612], [6.589, 7.869, 10.111], [1.016, 2.98, 9.607], [3.659, 3.086, 19.594], [7.063, 9.192, 24.44], [3.418, 4.6, 20.938], [8.813, 6.608, 23.341], [5.31, 1.356, 23.339], [1.17, 3.725, 15.949], [5.31, 6.606, 23.342], [10.337, 3.612, 19.394], [0.01, 5.274, 20.554], [8.834, 1.12, 21.21], [8.783, 2.342, 19.107], [7.891, 3.923, 20.344], [1.809, 10.487, 24.81], [8.996, 6.536, 21.066], [0.066, 5.199, 22.862], [8.542, 6.036, 18.117], [0.062, 9.195, 24.441], [1.81, 6.606, 23.346], [0.058, 10.449, 22.857], [3.193, 0.781, 19.021], [1.644, 3.767, 20.99], [3.559, 10.444, 22.855], [0.062, 3.943, 24.443], [7.062, 2.469, 23.051], [1.809, 2.793, 24.866], [5.417, 4.033, 21.249], [7.754, 7.448, 19.6], [6.458, 8.595, 20.544], [8.84, 9.255, 20.014], [8.813, 8.044, 24.868], [0.036, 1.081, 19.183], [5.31, 10.485, 24.811], [7.079, 10.413, 20.744], [0.062, 7.725, 23.051], [6.755, 8.128, 17.786], [0.598, 6.403, 19.054], [8.809, 10.485, 24.815], [3.915, 4.298, 17.846], [8.812, 1.357, 23.34], [3.562, 9.192, 24.439], [10.408, 10.299, 20.716], [1.811, 8.046, 24.869], [3.486, 5.71, 19.257], [4.727, 4.72, 14.471], [7.063, 10.442, 22.855], [3.56, 7.719, 23.053], [1.927, 6.294, 21.268], [6.411, 5.996, 20.152], [1.447, 9.012, 20.541], [5.087, 1.702, 18.854], [0.061, 2.477, 23.048], [3.35, 10.168, 20.658], [5.81, 10.376, 18.249], [7.062, 7.719, 23.052], [8.808, 5.235, 24.812], [2.218, 7.377, 19.628], [3.814, 8.549, 19.693], [4.786, 9.134, 16.369], [5.311, 2.793, 24.865], [3.558, 5.192, 22.859], [1.623, 2.34, 19.498], [5.133, 0.732, 21.013], [7.059, 5.193, 22.857], [3.56, 2.47, 23.052], [5.309, 5.234, 24.815], [3.56, 3.941, 24.442], [8.813, 2.794, 24.868], [1.808, 1.358, 23.337], [1.752, 1.05, 21.2], [5.312, 8.044, 24.866], [7.062, 3.941, 24.44], [1.811, 5.236, 24.822], [6.471, 4.468, 20.198], [8.512, 0.955, 17.552], [1.884, 3.956, 14.146], [7.838, 5.229, 15.771], [5.114, 5.573, 16.683], [8.153, 0.616, 16.137], [6.964, 1.605, 19.561], [6.389, 3.624, 15.628], [2.086, 3.252, 17.667], [4.132, 5.714, 15.458], [7.594, 1.754, 15.323], [2.959, 9.159, 15.051], [3.759, 7.068, 14.962], [2.842, 5.123, 16.215], [1.248, 9.992, 16.623], [5.836, 1.826, 10.15], [0.499, 1.831, 15.825], [6.041, 9.311, 17.176], [4.888, 2.633, 17.028], [5.876, 3.941, 18.846], [9.424, 10.448, 15.466], [8.706, 5.014, 17.007], [7.106, 9.942, 16.109], [10.188, 4.901, 16.516], [8.287, 3.581, 17.493], [0.518, 0.294, 15.554]]}, "structure_after_r2SCAN": {"cell_angstrom": [10.5, 10.5, 30.0], "elements": "Si O Si Si Si O O O O Si O O Si O O O O O Si O O Si O O Si Si O Si O Si O O O O Si O O Si O Si O O O Si Si O Si Si Si O Si O O O Si O O O O O O O O Si O O O O O Si O O O Hf Hf Hf Hf Hf Hf O Hf O Hf O O O O O Hf Hf O O O O Hf O O O Hf O O O O O Hf O O O O Hf Hf Hf Hf O O O O O O O O Hf O Hf O O O Hf O O O O Hf O O O O Hf O Hf O O Hf O P O O O O P O Dy O P O Dy O O O O O P O O O P O O O P", "tags": "11110110001110111110001100100110001001000111100100111100011001000011011112122121111121212221122221111212121121221211221111211221112211222222122211111111111111111111111111", "positions_angstrom": [[9.254, 8.463, 11.66], [9.168, 10.047, 11.892], [6.48, 7.679, 11.75], [2.302, 7.298, 9.403], [8.864, 7.868, 6.29], [10.288, 1.938, 11.709], [1.353, 6.257, 10.279], [5.533, 2.681, 6.627], [7.373, 4.471, 5.987], [2.384, 2.802, 8.842], [3.427, 9.834, 13.108], [9.303, 3.92, 10.292], [5.107, 4.872, 11.703], [10.433, 10.126, 8.518], [4.482, 10.148, 10.508], [8.754, 1.123, 9.746], [9.225, 8.121, 10.078], [3.295, 1.753, 9.642], [7.962, 7.441, 9.324], [9.747, 3.645, 5.338], [7.304, 3.575, 8.431], [9.928, 2.061, 5.718], [5.716, 6.305, 12.16], [0.161, 7.934, 12.228], [4.35, 5.27, 8.747], [6.373, 3.944, 7.137], [2.455, 8.273, 10.74], [0.784, 9.171, 7.506], [3.167, 4.187, 8.628], [2.171, 4.815, 12.866], [0.934, 4.226, 12.006], [6.188, 0.344, 5.608], [8.029, 0.079, 7.454], [1.421, 7.861, 8.191], [0.163, 3.312, 10.939], [2.064, 2.247, 7.379], [4.922, 0.519, 7.961], [6.198, 2.079, 11.729], [10.311, 8.581, 6.369], [8.949, 4.845, 6.12], [3.718, 6.763, 8.826], [2.095, 6.445, 12.856], [8.009, 7.671, 12.342], [8.541, 4.489, 8.993], [4.664, 0.913, 9.523], [1.906, 10.106, 6.822], [2.13, 1.106, 6.246], [8.997, 1.046, 11.348], [5.07, 1.144, 6.461], [5.334, 5.141, 7.478], [4.652, 10.1, 12.137], [5.754, 8.938, 12.411], [5.253, 1.073, 12.58], [7.908, 5.858, 9.534], [7.746, 10.481, 5.848], [3.649, 1.097, 5.662], [9.071, 6.394, 5.614], [5.142, 4.924, 10.096], [6.03, 3.628, 12.19], [9.815, 1.931, 7.347], [0.899, 1.515, 5.247], [1.525, 11.294, 14.539], [9.45, 4.824, 7.677], [9.256, 0.728, 8.286], [8.181, 7.773, 7.775], [7.981, 8.925, 5.408], [3.609, 4.49, 12.203], [7.723, 1.707, 12.059], [8.751, 1.072, 5.131], [1.482, 7.261, 11.613], [6.622, 7.928, 10.124], [1.043, 2.997, 9.65], [3.838, 3.91, 19.935], [7.246, 10.03, 24.8], [3.606, 5.444, 21.266], [8.996, 7.446, 23.702], [5.494, 2.194, 23.699], [1.355, 4.386, 16.238], [5.494, 7.444, 23.703], [10.485, 4.408, 19.784], [0.2, 6.1, 20.906], [9.015, 1.942, 21.564], [8.967, 3.1, 19.405], [8.025, 4.631, 20.665], [1.993, 11.325, 25.17], [9.173, 7.349, 21.402], [0.249, 6.037, 23.222], [8.79, 6.831, 18.394], [0.245, 10.033, 24.801], [1.994, 7.444, 23.706], [0.242, 11.287, 23.217], [3.349, 1.595, 19.391], [1.832, 4.618, 21.346], [3.743, 11.282, 23.215], [0.245, 4.781, 24.803], [7.246, 3.307, 23.411], [1.992, 3.631, 25.227], [5.601, 4.923, 21.566], [7.98, 8.277, 19.873], [6.675, 9.399, 20.836], [9.063, 10.061, 20.376], [8.996, 8.882, 25.228], [0.234, 1.885, 19.53], [5.494, 11.323, 25.172], [7.289, 11.202, 21.119], [0.246, 8.563, 23.411], [6.986, 9.044, 18.086], [0.787, 7.221, 19.421], [8.993, 11.323, 25.176], [4.058, 5.1, 18.154], [8.996, 2.195, 23.701], [3.745, 10.03, 24.8], [10.607, 11.13, 21.077], [1.995, 8.884, 25.23], [3.656, 6.534, 19.571], [4.973, 5.296, 14.728], [7.247, 11.28, 23.216], [3.744, 8.557, 23.414], [2.137, 7.145, 21.622], [6.671, 6.784, 20.366], [1.639, 9.84, 20.919], [5.244, 2.459, 19.138], [0.244, 3.315, 23.408], [3.52, 10.996, 21.027], [5.799, 11.259, 18.182], [7.246, 8.557, 23.412], [8.992, 6.073, 25.173], [2.412, 8.213, 19.972], [4.015, 9.373, 20.094], [5.13, 9.731, 16.366], [5.495, 3.631, 25.225], [3.741, 6.03, 23.22], [1.796, 3.186, 19.864], [5.338, 1.528, 21.339], [7.242, 6.031, 23.217], [3.744, 3.308, 23.412], [5.493, 6.072, 25.175], [3.743, 4.779, 24.803], [8.996, 3.632, 25.229], [1.992, 2.196, 23.697], [1.925, 1.894, 21.573], [5.495, 8.882, 25.226], [7.245, 4.779, 24.801], [1.995, 6.074, 25.182], [6.652, 5.262, 20.477], [8.806, 1.716, 17.786], [1.943, 4.31, 14.375], [8.002, 6.003, 16.097], [5.234, 6.312, 16.908], [8.453, 1.391, 16.364], [7.169, 2.226, 19.756], [6.602, 4.35, 16.004], [2.215, 4.104, 18.05], [4.307, 6.317, 15.631], [7.885, 2.554, 15.583], [3.206, 9.757, 15.155], [3.861, 7.63, 15.091], [3.027, 5.691, 16.37], [1.447, 10.477, 16.817], [5.848, 1.842, 10.154], [0.829, 2.457, 16.351], [6.265, 10.11, 17.285], [5.012, 3.437, 17.354], [6.045, 4.699, 19.152], [9.718, 11.234, 15.665], [8.906, 5.786, 17.301], [7.41, 10.713, 16.294], [10.368, 5.592, 16.777], [8.455, 4.369, 17.826], [0.83, 0.978, 15.856]]}, "notes_on_the_results": {"known_limit": "Where our DFT code holds a lanthanide's 4f shell in the core, it uses pslibrary's PAW files with an added f projector. That projector was set by agreement with VASP, so a repeat in VASP isn't wholly independent. "}, "run_times": ["melt and quench of 2 cells with the learned potential PET-MAD, 64 runs (170 atoms): 3,767 to 6,128 s each on 4 vCPUs (AMD EPYC).", "r²SCAN relaxation in our DFT code, 128 runs (170 atoms): 126 to 942 s each on 16 vCPUs (AMD EPYC, Intel Xeon).", "HSE06 single point in our DFT code, 4 runs (170 atoms): 458 to 932 s each on 16 vCPUs (AMD EPYC, Intel Xeon)."]}